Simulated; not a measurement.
{"title": "The residual resistivity of TiN (rock salt) with Ta on sites of Ti, 2.9 for each 100 of all its sites, which is 6% of its Ti sites", "composition, at.%": {"Ti": 47.1, "N": 50.0, "Ta": 2.9}, "the perfect crystal": "TiN (rock salt), Fm-3m (225)", "series": ["The residual resistivity of TiN (rock salt) with Ta on sites of Ti", "The residual resistivity of TiN (rock salt) with defects, about 3 for each 100 of all the crystal's sites", "The residual resistivity of nitrides with Ta on sites of the other element, about 3 for each 100 of all the crystal's sites"], "method": "The Kubo–Greenwood formula, summed by our own script on the levels and velocities of plane-wave PAW DFT in VASP 6.6.1, in r²SCAN, PBEsol and LDA, all on structures that PBEsol relaxed at 520 eV on 2×2×2 k-points. Each method has one self-consistent run on each cell, on 8 other inequivalent k-points, at 400 eV, with a Gaussian smearing of 0.1 eV and the PBE PAW datasets N, Ti_pv and Ta. The runs have no spin, and no moments were tried. A periodic cell conducts perfectly by itself, so each one's conductivity, as a mean over directions, was summed with an added scattering rate η of 0.1 to 0.5 eV (a Lorentzian's half width), and fitted to 1/(ρ + aη) + cη. The result is the cells' mean ρ, and the extrapolation is our own. The atoms are at rest, so it leaves out phonons, as well as grain boundaries, surfaces, spin–orbit coupling and localisation beyond the cell.", "structures found by": "Three supercells of different shapes each had 104 Ti and 104 N sites. In each, 6 random Ti atoms were replaced by Ta. Each cell was shaken and relaxed on the learned potential PET-MAD, and PBEsol then relaxed its atoms and its cell. The disorder is frozen in, and wasn't annealed. We didn't calculate whether the crystal would hold so much, or would hold it in this form, so a real film may instead have other defects, clusters or a second phase.", "our tests": "We compared about 680 of our results with about 3 defects for each 100 sites, in PBEsol, with the dilute limit by another method and program, which they needn't match exactly. In hosts with ample carriers, about 530 defects with no spin gave a median of 0.99 times that limit, with four fifths between 0.78 and 1.22 times, and all between 0.3 and 2.5. Another 70 weak scatterers, whose limit is under 5 µΩ·cm, gave 0.8 to 2.3 times, and 34 that were run with spin 0.2 to 1.9. In semimetals and other hosts with few carriers, 46 gave 0.1 to 3.3 times. That leaves out the cases that we call unresolved and ten whose guests lay in another place, and no larger amount was compared. The functionals share these errors, so their spread is no bound on them.", "lab check": "This method narrowly passed its lab check on crystals. r²SCAN (or PBEsol, for three with moments) was off by a factor of 1.32 on average, where our limit for passing is 1.35, against the measured residual resistivities of 21 crystals with 2 to 26% of vacancies or solutes. It gave 0.6 to 1.3 times the measured value, but 3.5 times for one nitride whose perfect crystal is unstable. It put in the right order all ten pairs that differ only in amount, and whose measured values differ by over 20%. None had interstitials or exchanged atoms, and none was of NiAl, TiN, Ru, Mo, Rh or Ir.", "doubts": ["The perfect crystal should give zero, but gives 0.19 µΩ·cm in r²SCAN, 0.19 µΩ·cm in PBEsol and 0.18 µΩ·cm in LDA, as the fit can take low transitions between a crystal's own bands for scattering. This value may be too high by about as much.", "Some of these results are doubtful; see the notes after them."], "the methods' range, as % of their mean": 7, "each element's rough share of the states at the Fermi level within the atoms' spheres, in r²SCAN, %": {"Ti": 84, "N": 12, "Ta": 4}, "the first cell": {"vectors, Å": [[6.341, -8.449, 6.342], [-10.548, -6.322, -0.002], [4.223, -6.332, -10.56]], "atoms, Å": [["N", -2.1, -16.88, -4.2], ["N", -2.1, -8.44, -8.45], ["N", 6.34, -14.78, -2.13], ["N", 8.44, -12.67, -2.1], ["N", 0.01, -16.9, -2.1], ["N", 2.12, -10.56, -6.34], ["N", 4.23, -8.44, -6.34], ["N", -4.22, -12.65, -6.32], ["N", 0.01, -14.77, -4.24], ["N", 2.12, -12.67, -4.22], ["N", 4.23, -10.56, -4.22], ["N", -4.21, -14.77, -4.22], ["N", 2.14, -14.77, -2.11], ["N", 4.24, -12.67, -2.11], ["N", 6.34, -10.56, -2.1], ["N", -2.12, -14.77, -2.1], ["N", -4.22, -8.43, -6.33], ["N", 4.22, -14.78, 0.01], ["N", 6.34, -12.65, 0.01], ["N", -2.09, -16.88, 0.0], ["N", -2.11, -10.55, -6.34], ["N", 0.01, -8.46, -6.34], ["N", 2.13, -6.33, -6.34], ["N", -6.32, -10.54, -6.34], ["N", -2.1, -12.65, -4.22], ["N", 0.01, -10.55, -4.22], ["N", 2.12, -8.44, -4.24], ["N", 4.23, -6.33, -4.21], ["N", -4.22, -10.54, -4.22], ["N", 0.01, -12.64, -2.11], ["N", 2.12, -10.57, -2.11], ["N", 4.25, -8.45, -2.11], ["N", -4.21, -12.65, -2.11], ["N", 0.01, -14.77, 0.03], ["N", 2.12, -12.67, 0.01], ["N", 4.23, -10.55, 0.0], ["N", -4.21, -14.77, 0.0], ["N", -4.22, -6.33, -4.22], ["N", 4.23, -12.67, 2.12], ["N", 6.34, -10.56, 2.12], ["N", -2.1, -14.77, 2.12], ["N", -2.11, -8.44, -4.22], ["N", 0.0, -6.33, -4.2], ["N", 2.11, -4.22, -4.22], ["N", -6.32, -8.44, -4.22], ["N", -2.11, -10.55, -2.11], ["N", -0.02, -8.44, -2.1], ["N", 2.12, -6.31, -2.1], ["N", -6.32, -10.54, -2.11], ["N", -2.1, -12.66, 0.0], ["N", 0.01, -10.55, 0.0], ["N", 2.12, -8.44, 0.02], ["N", 4.22, -6.34, -0.01], ["N", -4.21, -10.54, -0.01], ["N", 0.02, -12.66, 2.12], ["N", 2.12, -10.56, 2.12], ["N", 4.23, -8.45, 2.12], ["N", -4.21, -12.66, 2.09], ["N", -6.32, -6.33, -2.12], ["N", 2.12, -12.67, 4.23], ["N", 4.23, -10.56, 4.23], ["N", -4.21, -14.8, 4.22], ["N", -4.21, -8.44, -2.11], ["N", -2.11, -6.33, -2.11], ["N", 0.0, -4.21, -2.11], ["N", -8.43, -8.44, -2.12], ["N", -2.11, -8.44, 0.0], ["N", 0.0, -6.33, 0.0], ["N", 2.11, -4.22, 0.0], ["N", -6.32, -8.44, -0.01], ["N", -2.09, -10.55, 2.11], ["N", 0.01, -8.44, 2.12], ["N", 2.11, -6.33, 2.12], ["N", -6.32, -10.55, 2.09], ["N", -2.07, -12.66, 4.22], ["N", 0.02, -10.55, 4.23], ["N", 2.11, -8.45, 4.23], ["N", 4.2, -6.37, 4.23], ["N", 0.05, -16.85, -6.34], ["N", -6.32, -4.22, 0.0], ["N", 6.35, -16.89, -4.22], ["N", 8.45, -14.79, -4.22], ["N", 0.02, -19.0, -4.2], ["N", -4.21, -6.33, 0.0], ["N", -2.11, -4.22, 0.0], ["N", 0.0, -2.12, 0.0], ["N", -8.44, -6.33, -0.03], ["N", -4.21, -8.43, 2.11], ["N", -2.1, -6.33, 2.11], ["N", 0.0, -4.23, 2.11], ["N", -4.21, -14.79, -8.45], ["N", 2.13, -14.76, -6.34], ["N", 4.23, -12.67, -6.33], ["N", 6.31, -10.56, -6.33], ["N", -2.1, -14.74, -6.34], ["N", 2.13, -16.88, -4.22], ["N", 4.24, -14.78, -4.23], ["N", 6.34, -12.67, -4.22], ["N", -2.08, -12.66, -8.45], ["N", 0.01, -10.55, -8.45], ["N", 2.11, -8.45, -8.45], ["N", 4.21, -6.33, -8.44], ["N", -4.21, -10.53, -8.44], ["N", 0.02, -12.65, -6.34], ["Ti", 6.32, -12.69, -6.33], ["Ti", 2.14, -18.98, -4.22], ["Ti", 4.24, -16.89, -4.22], ["Ti", 6.34, -14.78, -4.21], ["Ti", 8.44, -12.69, -4.19], ["Ti", 0.01, -12.66, -8.45], ["Ti", 2.12, -10.55, -8.45], ["Ti", 4.21, -8.46, -8.45], ["Ti", 0.03, -14.76, -6.33], ["Ti", 2.13, -12.66, -6.33], ["Ti", 4.23, -10.56, -6.33], ["Ti", 0.03, -16.89, -4.21], ["Ti", 2.14, -14.77, -4.24], ["Ti", 4.23, -12.66, -4.22], ["Ti", 6.33, -10.56, -4.21], ["Ti", 0.0, -18.97, -2.11], ["Ti", 2.15, -16.9, -2.11], ["Ti", 4.22, -14.78, -2.12], ["Ti", 6.34, -12.66, -2.12], ["Ti", -2.08, -10.54, -8.45], ["Ti", 0.0, -8.46, -8.47], ["Ti", 2.13, -6.34, -8.47], ["Ti", -4.23, -14.77, -6.32], ["Ti", -2.09, -12.66, -6.32], ["Ti", 0.01, -10.55, -6.33], ["Ti", 2.14, -8.46, -6.33], ["Ti", 4.21, -6.33, -6.31], ["Ti", -2.11, -14.75, -4.23], ["Ti", 0.01, -12.64, -4.24], ["Ti", 2.12, -10.57, -4.24], ["Ti", 4.24, -8.44, -4.24], ["Ti", -2.12, -16.9, -2.11], ["Ti", 2.14, -12.64, -2.11], ["Ti", 4.24, -10.57, -2.11], ["Ti", 0.02, -16.9, 0.03], ["Ti", 2.14, -14.77, 0.03], ["Ti", 4.21, -12.65, 0.01], ["Ti", 6.34, -10.56, 0.01], ["Ti", -4.22, -10.53, -6.32], ["Ti", -2.12, -8.45, -6.33], ["Ti", 2.13, -4.2, -6.33], ["Ti", -4.21, -12.66, -4.23], ["Ti", -2.1, -10.55, -4.22], ["Ti", -0.01, -8.45, -4.22], ["Ti", 2.13, -6.32, -4.22], ["Ti", -4.21, -14.77, -2.11], ["Ti", -2.12, -12.64, -2.11], ["Ti", -0.01, -10.57, -2.11], ["Ti", 4.24, -6.32, -2.11], ["Ti", -2.11, -14.77, 0.02], ["Ti", 0.01, -12.65, 0.02], ["Ti", 2.12, -10.57, 0.02], ["Ti", 4.24, -8.45, 0.02], ["Ti", -2.09, -16.88, 2.11], ["Ti", 0.01, -14.77, 2.11], ["Ti", 2.12, -12.67, 2.12], ["Ti", 4.23, -10.56, 2.11], ["Ti", -6.33, -10.55, -4.22], ["Ti", -4.21, -8.43, -4.22], ["Ti", -2.12, -6.33, -4.21], ["Ti", 0.0, -4.21, -4.21], ["Ti", -4.21, -10.54, -2.11], ["Ti", -2.1, -8.44, -2.11], ["Ti", -0.01, -6.31, -2.11], ["Ti", 2.11, -4.22, -2.11], ["Ti", -4.21, -12.66, 0.01], ["Ti", -2.1, -10.55, 0.0], ["Ti", -0.01, -8.44, 0.02], ["Ti", 2.11, -6.32, 0.02], ["Ti", -4.21, -14.78, 2.1], ["Ti", -2.08, -12.66, 2.1], ["Ti", 0.01, -10.55, 2.11], ["Ti", 2.12, -8.45, 2.11], ["Ti", 4.21, -6.35, 2.08], ["Ti", -2.08, -14.79, 4.23], ["Ti", 0.01, -12.67, 4.23], ["Ti", 2.12, -10.56, 4.23], ["Ti", 4.21, -8.47, 4.23], ["Ti", -6.32, -8.44, -2.11], ["Ti", -4.22, -6.33, -2.11], ["Ti", -2.11, -4.22, -2.11], ["Ti", 0.0, -2.11, -2.11], ["Ti", -6.32, -10.55, 0.01], ["Ti", -4.21, -8.43, 0.0], ["Ti", -2.1, -6.33, 0.0], ["Ti", 0.0, -4.22, 0.0], ["Ti", -4.19, -10.53, 2.08], ["Ti", -2.1, -8.44, 2.11], ["Ti", 0.01, -6.33, 2.11], ["Ti", 2.1, -4.22, 2.1], ["Ti", -2.08, -10.53, 4.23], ["Ti", 0.01, -8.44, 4.23], ["Ti", -8.43, -8.45, -0.01], ["Ti", -6.31, -6.33, -0.02], ["Ti", -4.22, -4.22, 0.0], ["Ti", -2.11, -2.11, 0.0], ["Ti", -0.02, -0.02, 0.0], ["Ti", -6.31, -8.44, 2.09], ["Ta", -2.11, -16.87, -6.33], ["Ta", -4.21, -12.66, -8.46], ["Ta", 0.01, -14.77, -2.11], ["Ta", 0.0, -6.33, -6.33], ["Ta", 2.12, -8.44, -2.11], ["Ta", -4.2, -12.67, 4.23]]}, "notes_on_the_results": {"doubts": ["In r²SCAN, PBEsol and LDA a higher range of η moves the value by over 20%.", "Spin–orbit coupling, which these values lack, could matter for so weak a scatterer, as the cells have 5d atoms. We haven't sized it here, but in our other runs it raised some such defects' resistivities in other hosts by half or more."]}, "run_times": ["relaxations with the learned potential PET-MAD, and not DFT, 4 runs (208 atoms): 25 to 31 s each on 4 vCPUs (AMD EPYC).", "PBEsol relaxation, in VASP, 4 runs (208 atoms): 1,105 to 3,177 s each on 32 vCPUs (AMD EPYC).", "r²SCAN single point with optical matrix elements, in VASP, 6 runs (208 atoms): 1,573 to 2,416 s each on 32 vCPUs (AMD EPYC).", "PBEsol single point with optical matrix elements, in VASP, 6 runs (208 atoms): 1,617 to 2,740 s each on 32 vCPUs (AMD EPYC).", "LDA single point with optical matrix elements, in VASP, 6 runs (208 atoms): 1,288 to 1,906 s each on 32 vCPUs (AMD EPYC, Intel Xeon)."]}